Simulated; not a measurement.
{"film": "amorphous In–Ga–Zn oxide (In:Ga:Zn = 1:1:2)", "defect": "an oxygen vacancy", "method": "Plane-wave PAW DFT in VASP 6.6.1, with the potentials In_d, Ga_d_GW, Zn, O and H, at 450 eV, in a periodic amorphous cell of about 72 metal atoms, made self-consistent at the one k-point (¼, ¼, ¼). Each run begins with a rough one in PBEsol, which in a charged cell gives a BRMIX warning, as it starts from neutral atoms. Every run is a single point at a structure that r²SCAN relaxed in our DFT code, in a cell that a learned potential had quenched. A defect's structure is a minimum from a search about one site. It needn't be the lowest there, nor its charge the stable one. The cell has one defect for about 100 O, and a uniform background cancels any charge. Its O are matched to the perfect film's by the least movement, which also names any vacant site, and a distance from the defect is from the nearest of that site and its H. The O K edge is the absorption of X-rays by one O's 1s electron, in the dipole approximation, as the mean of three polarisations. The cell is made self-consistent, without spin, with a whole 1s electron or half of one taken from that O and from the cell, in the meta-GGA r²SCAN or LAK. With that density held, the empty levels are found at four special k-points. A line's energy is its level, plus the cost in total energy of the whole hole in the same functional, plus one constant for each method, which puts crystalline ZnO's highest peak at 537.6 eV, the median of seven published spectra, which span 1.1 eV. Lines are Gaussians, 1 eV wide at half height, and there are no vibrations or excitations of a second electron. Everything is for 528 to 548 eV. The edge is where the cross-section first reaches 0.25 Mb, the mean energy is weighted by it, and a peak is a maximum that stands out by 3% of the highest. An initial-state shift is the depth of r²SCAN's 1s level with no hole, less the mean in the perfect cell. For that, the levels of the half of the atoms that lie furthest from the defect are aligned with the perfect cell's. The O is the hydroxyl's, or at a vacancy the one within 4 Å whose level the vacancy changes most, up or down. It's compared with the O at the same site of the perfect film. A film's spectrum would be the mean over all its O. In, Ga and Zn count as bonded to O within 2.65, 2.35 and 2.5 Å, and to H within 2.45, 2.2 and 2.25, and H to O within 1.3.", "film's_making": "The film is modelled by 8 cubic, periodic and stoichiometric cells of 162 atoms, with no surface and no hydrogen of their own. A learned potential cooled each from a melt, at 30 K/ps from 1,900 to 700 K, at no pressure. Most compositions were cooled more slowly, but those like this one then tend to crystallise. r²SCAN relaxed the cells to zero pressure, though a cube keeps a shear stress of about 1 GPa, and aged them: it put a vacancy (neutral, and +2) or a proton at each O, or a hydride beside each metal atom, relaxed, undid that and relaxed again, and kept any form that was over 0.04 eV lower with no O–O or metal–metal bond. A wider search can still find lower ones. A sputtered or ALD film isn't made so, and its structure may differ.", "known_errors": "At three sites in r²SCAN with a whole hole, a 3×3×3 mesh in place of the four k-points changed the cross-section by 1% on average, and moved the edge and peaks by at most 0.1 eV, though a faint peak can come or go. No larger cell was tried, and no second code has repeated a spectrum.", "lab_check": "Six measured peaks of crystalline β-Ga₂O₃, In₂O₃ and Mg(OH)₂ were compared with our nearest ones. On the scale that we had fixed beforehand, from the highest peaks of ZnO and MgO, r²SCAN's with a whole hole were 1.0 eV off on average, or 30% of the peaks' spacing, which misses our bar of 15%. That matched different peaks of MgO, so after seeing the spectra we set the scale here on ZnO alone. On it the miss is 0.5 eV (15%) with a whole hole in either functional, which is no fresh test. Half a hole does as well on the oxides, but gives no separate first peak in the hydroxide. The heights weren't checked, and we found no measured spectrum of a film like these or of a defect.", "series": "O K edges: oxygen vacancies in amorphous In–Ga–Zn oxide (In:Ga:Zn = 1:1:2)", "cell": {"name": "cell 2, site 126", "atoms_with_no_defect": "In18 Ga18 Zn36 O90", "side_Å": 12.79, "film's_density_g/cm³": 5.67}, "charge": "0", "metals_about_the_vacant_site_in_the_perfect_film": "In3Zn", "atoms_within_4_Å_of_the_defect_or_described_below,_by_their_numbers_in_this_cell,_xyz_in_Å": "the vacant site: 0.00 0.00 0.00; In 3: 0.83 -0.78 -1.40; Zn 58: 1.25 -0.68 1.14; In 2: -2.01 -0.51 0.71; O 96: -0.63 0.31 -2.55; O 94: -2.03 1.72 -0.04; O 137: 0.64 0.17 2.74; In 17: -0.90 2.22 -1.64; O 119: -2.28 -1.62 -1.08; O 77: 3.11 -0.40 0.73; O 122: 2.28 0.50 -2.28; O 131: 0.51 -3.19 -0.88; O 144: 1.10 2.93 -1.33; O 102: 1.34 -2.63 1.89; O 80: -1.94 -2.30 2.06; O 132: -2.67 0.49 2.46; Zn 64: -1.92 -0.97 -3.00; Zn 41: -1.70 3.29 1.37; O 121: 1.66 -1.92 -3.08", "O": "atom 102", "is": "the most changed O within 4 Å", "neighbours_(and_how_many_O_each_metal_has)": "Ga at 1.86 Å (4 O), Zn at 2.09 Å (3 O), In at 2.12 Å (6 O), Zn at 2.13 Å (4 O)", "from_the_defect_Å": 3.5, "in_the_perfect_film": "Ga at 1.87 Å (4 O), Zn at 1.99 Å (3 O), Zn at 2.14 Å (4 O), In at 2.17 Å (6 O)", "moved_from_there_Å": 0.07, "initial-state_shift_in_r²SCAN_eV": 0.16, "of_which_the_change_from_the_perfect_film_eV": -0.47, "absorption_in_the_perfect_film": {"cross-section_in_Mb_at_every_0.5_eV_from_528_eV": {"r²SCAN, whole hole": "0.00 0.00 0.00 0.00 0.00 0.00 0.00 0.02 0.08 0.23 0.52 0.88 1.12 1.11 0.90 0.79 0.87 0.97 1.06 1.05 0.97 0.83 0.71 0.67 0.63 0.54 0.46 0.40 0.34 0.31 0.29 0.29 0.29 0.30 0.30 0.28 0.27 0.27 0.27 0.25 0.25", "r²SCAN, half a hole": "0.00 0.00 0.00 0.00 0.00 0.00 0.02 0.06 0.14 0.27 0.46 0.73 0.97 1.03 0.91 0.84 0.89 1.05 1.17 1.25 1.23 1.10 1.02 1.00 0.89 0.75 0.64 0.54 0.45 0.40 0.39 0.39 0.39 0.39 0.34 0.32 0.32 0.31 0.29 0.28 0.29", "LAK, whole hole": "0.00 0.00 0.00 0.00 0.00 0.00 0.01 0.03 0.10 0.28 0.58 0.91 1.08 0.97 0.79 0.79 0.91 1.02 1.08 1.02 0.92 0.78 0.64 0.62 0.58 0.51 0.44 0.38 0.33 0.30 0.29 0.29 0.30 0.30 0.30 0.27 0.26 0.27 0.26 0.25 0.26"}, "peaks_in_eV_(and_Mb)": {"r²SCAN, whole hole": "534.2 (1.15), 537.1 (1.07)", "r²SCAN, half a hole": "534.4 (1.04), 537.7 (1.26)", "LAK, whole hole": "534.0 (1.08), 536.9 (1.08)"}, "edge_eV": {"r²SCAN, whole hole": 532.54, "r²SCAN, half a hole": 532.44, "LAK, whole hole": 532.45}, "mean_energy_eV": {"r²SCAN, whole hole": 538.3, "r²SCAN, half a hole": 538.65, "LAK, whole hole": 538.26}}, "absorption_with_the_defect": {"cross-section_in_Mb_at_every_0.5_eV_from_528_eV": {"r²SCAN, whole hole": "0.00 0.00 0.00 0.00 0.00 0.01 0.04 0.10 0.16 0.23 0.37 0.65 1.00 1.17 1.04 0.97 1.01 0.97 0.88 0.84 0.79 0.73 0.73 0.74 0.73 0.66 0.57 0.48 0.38 0.32 0.30 0.30 0.28 0.26 0.25 0.25 0.26 0.26 0.27 0.27 0.28", "r²SCAN, half a hole": "0.00 0.00 0.00 0.00 0.01 0.04 0.08 0.12 0.15 0.22 0.37 0.64 0.91 0.97 0.97 1.04 1.10 1.06 1.04 1.03 0.95 0.94 0.97 0.99 0.99 0.92 0.81 0.65 0.50 0.44 0.42 0.40 0.35 0.31 0.30 0.30 0.29 0.29 0.29 0.30 0.34", "LAK, whole hole": "0.00 0.00 0.00 0.00 0.00 0.01 0.04 0.11 0.16 0.23 0.38 0.66 1.00 1.13 0.98 0.95 1.02 0.97 0.85 0.79 0.74 0.69 0.70 0.71 0.70 0.63 0.54 0.46 0.37 0.31 0.29 0.29 0.28 0.26 0.24 0.25 0.26 0.26 0.27 0.26 0.28"}, "peaks_in_eV_(and_Mb)": {"r²SCAN, whole hole": "534.4 (1.17), 536.1 (1.01)", "r²SCAN, half a hole": "536.0 (1.10), 539.7 (1.00)", "LAK, whole hole": "534.4 (1.13), 536.1 (1.03)"}, "edge_eV": {"r²SCAN, whole hole": 532.62, "r²SCAN, half a hole": 532.63, "LAK, whole hole": 532.6}, "mean_energy_eV": {"r²SCAN, whole hole": 538.34, "r²SCAN, half a hole": 538.67, "LAK, whole hole": 538.32}}, "change_from_the_perfect_film_eV": {"edge": {"r²SCAN, whole hole": 0.08, "r²SCAN, half a hole": 0.19, "LAK, whole hole": 0.16}, "mean energy": {"r²SCAN, whole hole": 0.03, "r²SCAN, half a hole": 0.02, "LAK, whole hole": 0.05}}, "run_times": ["r²SCAN ground state, with core levels and field gradients, in VASP, 2 runs (161 to 162 atoms): 608 to 943 s each on 16 vCPUs (AMD EPYC).", "r²SCAN single point with a core hole, and its absorption at that density, in VASP, 2 runs (161 to 162 atoms): 1,640 to 2,304 s each on 16 vCPUs (AMD EPYC, Intel Xeon).", "r²SCAN single point with half a core hole, and its absorption at that density, in VASP, 2 runs (161 to 162 atoms): 1,452 to 1,779 s each on 16 vCPUs (Intel Xeon).", "LAK single point with a core hole, and its absorption at that density, in VASP, 2 runs (161 to 162 atoms): 1,833 to 2,312 s each on 16 vCPUs (AMD EPYC, Intel Xeon).", "LAK ground state, with core levels and field gradients, in VASP, 2 runs (161 to 162 atoms): 612 to 967 s each on 16 vCPUs (AMD EPYC, Intel Xeon)."]}